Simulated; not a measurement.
{"formula": "MnSnGeO6", "space_group": "P4_2nm", "property": "Mössbauer parameters", "of": {"nucleus": "119Sn"}, "method": {"name": "r²SCAN", "program": "dft", "known_error": "In our tests its isomer shifts missed 27 measured ones by 0.12 mm/s on average, and its splittings were typically a quarter off, and too large for tin(II)."}, "notes": ["Those differ slightly, which adds to the error of any difference between the runs, and can by itself fail a check.", "The parameters are for atoms at rest. Velocities are for the γ ray of 23.87 keV. They are calculated without the U, on the structure and in the magnetic order that r²SCAN+U gave. The splitting has the sign of eQVzz, for the excited level's tabulated quadrupole moment Q of −132 mb (Stone, IAEA, INDC(NDS)-0833, 2021).", "The hyperfine field rests on the calculated magnetic order, leaves out its orbital and dipolar parts, and isn't given as a value. At Sb in Pd₂MnSb it was 15% too large (Phys. Rev. C 13, OSTI 7362589).", "The isomer shift is against CaSnO₃ or SnO₂, from the density at the nucleus by a straight line that is fitted to the measured shifts of 27 sites. How well it ranks similar crystals hasn't been tested.", "Spin–orbit coupling is left out, which can move the gradients at and beside Sn. In our tests it moved some heavy elements' by next to nothing, and Bi's in Bi₂Se₃ by over half.", "The gradients are those of the magnetic state, whose order, uneven filling of the orbitals or slight distortion can give a site a gradient or an asymmetry that the structure's symmetry forbids.", "Where the asymmetry is near 1, the signs and Vzz's axis say little.", "The remaining notes are on the crystal's structure and ground state.", "In our tests on oxides, the gap in r²SCAN with a U missed measured ones by 0.5 eV on average, and was about as often too wide as too narrow.", "r²SCAN+U can choose the wrong magnetic order, or give one to a crystal that really has none."], "structure": {"cell": {"a": 4.526, "c": 8.97}, "sites": [["Mn", "2a", 0, 0, 0], ["Sn", "2a", 0, 0, 0.3329], ["Ge", "2a", 0, 0, 0.6657], ["O", "4c", 0.1815, 0.1815, 0.8316], ["O", "4c", 0.2003, 0.2003, 0.5096], ["O", "4c", 0.2014, 0.2014, 0.1571]], "relaxed_in": "r²SCAN+U (U = 1.7 eV on Mn)", "starting_structure": "a calculated one from the Alexandria database"}, "values": {"sites": {"Sn": {"isomer_shift_mm_per_s": 0.07, "quadrupole_splitting_mm_per_s": 0.47, "Vzz_1e21_V_per_m2": -4.94, "asymmetry": 0.95, "Vzz_axis": "along c", "contact_hyperfine_field_T": null}}}, "ground_state": {"method": "r²SCAN+U", "program": "dft", "energy_above_hull_meV_per_atom": 42, "magnetic_order": "ferromagnetic"}, "notes_on_the_results": {"notes": ["At Sn the calculation gives a contact hyperfine field of +18.1 T, counted as positive along the crystal's net spin moment.", "By Löwdin's projections, Sn's valence shell holds 0.80 s and 1.44 p electrons, of which the p orbital along the axis of Vzz holds 0.48 electrons, and the two across it 0.48 each on average. These counts move charge from anions to cations, so they compare only between sites with like neighbours, and to about 0.03 electron. In our tests an imbalance of under 0.2 electron followed the gradient poorly. In a few test crystals an s electron was worth about +3.6 mm/s of shift, and a p electron −0.4."]}, "run_times": {"this_property": ["r²SCAN single point, 2 runs (18 atoms, spin-polarised): 18 s (75 k-points) and 31 s (192 k-points) on 4 vCPUs (AMD EPYC).", "r²SCAN single point with electric field gradients (18 atoms, 192 k-points, spin-polarised): 70 s on 4 vCPUs (AMD EPYC).", "r²SCAN single point (18 atoms, 192 k-points, spin-polarised): 68 s on 4 vCPUs (AMD EPYC).", "Together these used 12 vCPU-minutes."]}}